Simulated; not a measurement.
{"formula": "Ca3Mg7Pt4", "space_group": "C2/m", "property": "electric field gradients and quadrupole couplings", "method": {"name": "r²SCAN", "program": "dft", "known_error": "These runs use's own PAW data, which differ from the ground state's."}, "notes": ["The gradients are for atoms at rest. Vzz is the tensor's principal value of largest size. A coupling is the size of eQVzz/h, for the isotope's tabulated quadrupole moment Q (Stone, IAEA, INDC(NDS)-0833, 2021). A site's number counts its element's sites in the structure's order.", "Spin–orbit coupling is left out, which can move the gradients at and beside Pt. In our tests it moved some heavy elements' by next to nothing, and Bi's in Bi₂Se₃ by over half."], "caution": "Some of these results are doubtful; see the notes after them.", "values": {"sites": {"Ca1": {"Vzz_1e21_V_per_m2": 1.08, "asymmetry": 0.13, "isotope": "43Ca", "quadrupole_coupling_size_MHz": 1.07, "highest_NQR_line_MHz": 0.229}, "Ca2": {"Vzz_1e21_V_per_m2": 3.56, "asymmetry": 0.13, "isotope": "43Ca", "quadrupole_coupling_size_MHz": 3.51, "highest_NQR_line_MHz": 0.751}, "Mg1": {"Vzz_1e21_V_per_m2": -2.84, "asymmetry": 0.07, "isotope": "25Mg", "quadrupole_coupling_size_MHz": 13.6, "highest_NQR_line_MHz": 4.09}, "Mg2": {"Vzz_1e21_V_per_m2": 1.27, "asymmetry": 0.22, "isotope": "25Mg", "quadrupole_coupling_size_MHz": 6.13, "highest_NQR_line_MHz": 1.82}, "Mg3": {"Vzz_1e21_V_per_m2": -0.79, "asymmetry": 0.38, "isotope": "25Mg", "quadrupole_coupling_size_MHz": 3.78, "highest_NQR_line_MHz": 1.1}, "Mg4": {"Vzz_1e21_V_per_m2": 1.75, "asymmetry": 0.54, "isotope": "25Mg", "quadrupole_coupling_size_MHz": 8.44, "highest_NQR_line_MHz": 2.41}, "Pt1": {"Vzz_1e21_V_per_m2": 6.71, "asymmetry": 0.93, "Vzz_axis": "at 64° to its shortest bond (to Mg)"}, "Pt2": {"Vzz_1e21_V_per_m2": -9.49, "asymmetry": 0.48, "Vzz_axis": "at 64° to its shortest bond (to Mg)"}}}, "structure": {"cell": {"a": 16.298, "b": 4.309, "c": 10.359, "beta": 124.68}, "sites": [["Ca", "2a", 0, 0, 0], ["Ca", "4i", 0.3057, 0, 0.2904], ["Mg", "2c", 0, 0, 0.5], ["Mg", "4i", 0.1697, 0, 0.4257], ["Mg", "4i", 0.3152, 0, 0.9798], ["Mg", "4i", 0.4893, 0, 0.7178], ["Pt", "4i", 0.1081, 0, 0.8168], ["Pt", "4i", 0.3318, 0, 0.7307]], "relaxed_in": "r²SCAN", "starting_structure": "a calculated one from the Alexandria database"}, "ground_state": {"method": "r²SCAN", "program": "dft", "energy_above_hull_meV_per_atom": 33, "magnetic_order": "none"}, "notes_on_the_results": {"notes": ["By Löwdin's projections in the DFT code, Pt1's d orbitals hold 9.46 electrons, and dxy + dx²−y² − (dxz + dyz)/2 − dz² is −0.01, with z along the axis of Vzz; Pt2's d orbitals hold 9.44 electrons, and dxy + dx²−y² − (dxz + dyz)/2 − dz² is 0.00, with z along the axis of Vzz. These counts move charge from anions to cations, so they compare only between sites with like neighbours, and to about 0.03 electron. A positive imbalance makes Vzz more positive, but uneven p orbitals, which aren't counted, often outweigh it.", "The gradient at Pt1 and Pt2 is what is left of large parts that cancel.", "At Ca1, Ca2, Mg1, Mg2, Mg3 and Mg4, a coarser mesh of k-points may change the gradient by up to a quarter, or by 0.04 × 10²¹ V/m² where it is small.", "We haven't compared a gradient at Pt1 and Pt2 with measurement, so the known error doesn't cover it.", "Where the asymmetry is near 1, Vzz's sign and axis say little."]}, "run_times": {"this_property": ["r²SCAN single point with electric field gradients (14 atoms, 648 k-points): 81 s on 16 vCPUs (Intel Xeon).", "r²SCAN single point with electric field gradients on a coarser k-mesh as a check (14 atoms, 324 k-points): 2.0 min on 4 vCPUs (Intel Xeon).", "r²SCAN single point (14 atoms, 324 k-points): 18 s on 16 vCPUs (Intel Xeon).", "Together these used 34 vCPU-minutes."]}}